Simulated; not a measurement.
{"formula": "Na2V(CO3)(PO4)", "space_group": "P2_1", "property": "effective masses", "method": {"name": "r²SCAN+U without spin–orbit coupling or phonons, as the bare bands' conductivity masses, averaged over each edge's carriers at 300 K", "program": "The DFT code and BoltzTraP2 26.3.1"}, "notes": ["A carrier's mass is the harmonic mean over directions.", "The distance to the next band is the least at one k-point, among the states within 0.1 eV of the edge.", "A density-of-states mass is that of one band with both spins which would hold as many carriers.", "The moments are held in their order, which a real crystal may have lost at 300 K. Another order, even of nearly the same energy, can halve or double a heavy mass.", "Values are capped at 50 mₑ. A heavier mass is only rough, and the interpolation's noise can make it far too light.", "These masses can depend strongly on the U, and with the same U two codes differed by a quarter in one of our tests. Real carriers in such a crystal may hop as small polarons, which are left out.", "Coordinates of k are in the reciprocal axes of the conventional cell.", "The remaining notes are on the crystal's structure and ground state.", "In our tests on oxides, the gap in r²SCAN with a U missed measured ones by 0.5 eV on average, and was about as often too wide as too narrow.", "r²SCAN+U can choose the wrong magnetic order, or give one to a crystal that really has none."], "caution": "Some of these results are doubtful; see the notes after them.", "values": {"electron_mass_mₑ": 8.9, "electron_masses_by_direction_mₑ": {"along b": 3.1, "along a": "over 50", "normal to the ab plane": "over 50"}, "electron_density_of_states_mass_mₑ": 13, "effective_density_of_conduction_states_at_300_K_per_cm3": 1.2e+21, "conduction_bottom_at": "zone-boundary point k = (0.5, 0.5, 0)", "distance_to_the_next_conduction_band_of_its_spin_eV": 0.0, "distance_to_the_conduction_bottom_of_the_other_spin_eV": 1.24, "hole_mass_mₑ": 7.8, "hole_masses_by_direction_mₑ": {"along b": 3.2, "at 10° from a": 22, "at 10° from the normal to the ab plane": 35}, "hole_density_of_states_mass_mₑ": 4.9, "effective_density_of_valence_states_at_300_K_per_cm3": 2.7e+20, "valence_top_at": "zone-boundary point k = (0, 0, 0.5)", "distance_to_the_next_valence_band_of_its_spin_eV": 0.12, "distance_to_the_valence_top_of_the_other_spin_eV": 1.76}, "structure": {"cell": {"a": 5.186, "b": 6.395, "c": 8.935, "beta": 91.69}, "sites": [["Na", "2a", 0.2198, 0, 0.0834], ["Na", "2a", 0.2564, 0.2564, 0.7291], ["V", "2a", 0.2148, 0.4688, 0.3381], ["C", "2a", 0.2904, 0.4776, 0.0683], ["P", "2a", 0.2834, 0.9752, 0.424], ["O", "2a", 0.0583, 0.477, 0.121], ["O", "2a", 0.1223, 0.9857, 0.5644], ["O", "2a", 0.2089, 0.7861, 0.3234], ["O", "2a", 0.2297, 0.1652, 0.3207], ["O", "2a", 0.332, 0.459, 0.9314], ["O", "2a", 0.4291, 0.4614, 0.5328], ["O", "2a", 0.4742, 0.4932, 0.1702]], "relaxed_in": "r²SCAN+U (U = 1 eV on V)", "starting_structure": "a calculated one from the Materials Project"}, "ground_state": {"method": "r²SCAN+U", "program": "dft", "energy_above_hull_meV_per_atom": 18, "magnetic_order": "ferromagnetic", "kind_of_order_is_decided_in_this_method": false}, "notes_on_the_results": {"notes": ["Electrons, whose edge lies at the zone-boundary point k = (0.5, 0.5, 0): 3.10 mₑ along b, 93 along a and 540 normal to the ab plane, with a harmonic mean of 8.94. Their density-of-states mass, that of one band with both spins which would hold as many carriers as all their valleys do, is 13.3 mₑ. Two bands of one spin meet at the edge, to within 5 meV. The other spin's edge lies about 1.24 eV higher.", "The gap of these bands, 1.64 eV, is well under HSE06's, 3.28, but HSE06 can overstate the gaps of such compounds, so either may be the nearer.", "The remaining notes are on the crystal's structure and ground state.", "Another structure of this formula, one from the Materials Project in space group P2_1/m, lies 9 meV per atom below the crystal.", "The magnetic order is undecided, since the lowest states are too close to rank with confidence."], "on_the_method": {"known_error": "We have no test on magnets or on bands as narrow as its electrons' and holes', whose masses depend strongly on the functional and the U, and whose real carriers often hop as small polarons."}}, "run_times": {"this_property": ["r²SCAN+U single point with band energies, 6 runs (24 atoms, 140 k-points, spin-polarised): from 57 s (bands at 57 k-points) to 3.6 min (bands at 320 k-points) on 16 vCPUs (Intel Xeon), summing to 13 min.", "BoltzTraP2, band interpolation and Boltzmann transport (24 atoms, 6 bands, 559 irreducible k-points): 5 s on 4 vCPUs (AMD EPYC).", "Together these used 3.4 vCPU-hours."]}}